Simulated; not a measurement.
{"formula": "ScIr2", "space_group": "Fd-3m", "property": "relaxed structure and ground state", "method": {"name": "SCAN", "program": "VASP 6.6.1", "in_general": "The crystal is relaxed with density functional theory in VASP, a plane-wave PAW code, using SCAN, a meta-GGA functional, with spin. DFT starts from a learned potential's guess (PET-MAD or PET-OMat) where that lies near the starting structure, and from the starting structure too where the guess goes far. A few collinear magnetic orders are tried wherever a moment survives, and the relaxation keeps the starting symmetry unless such an order lowers it. All this is at 0 K, for perfectly ordered crystals, without zero-point energy, spin–orbit coupling, a Hubbard U or long-range dispersion forces. VASP gives the energies, forces and stresses, and our own optimiser moves the atoms and the cell, with the stress corrected for the finite cutoff."}, "structure": {"origin_choice": 2, "cell": {"a": 7.302}, "sites": [["Sc", "8a", 0.125, 0.125, 0.125], ["Ir", "16d", 0.5, 0.5, 0.5]], "relaxed_in": "SCAN", "starting_structure": "a measured one from the Crystallography Open Database", "before_relaxation": {"space_group": "Fd-3m", "origin_choice": 2, "cell": {"a": 7.348}, "sites": [["Sc", "8a", 0.125, 0.125, 0.125], ["Ir", "16d", 0.5, 0.5, 0.5]]}}, "values": {"volume_Å3_per_atom": 16.22, "density_g_per_cm3": 14.65, "formation_energy_eV_per_atom": -0.921, "band_gap_eV": 0.0, "magnetic_order": "none"}, "measured": ["Measured at an unlisted temperature: a = 7.348 Å (Compton and Matthias, Acta Crystallographica 12, 651, 1959; COD 2310175). The relaxed volume is 1.9% smaller."], "notes_on_the_results": {"notes": ["Relaxed ScIr₂: space group Fd-3m, 6 atoms in the primitive cell, 16.22 Å³ per atom, 14.65 g/cm³", "Neighbours: Sc has 12 Ir at 3.03 Å and 4 Sc at 3.16 Å. Ir has 6 Ir at 2.58 Å and 6 Sc at 3.03 Å [icosahedron].", "Formation energy: −0.921 eV per atom, from hcp Sc (space group P6_3/mmc, ferromagnetic in SCAN, unlike the real metal) and fcc Ir (space group Fm-3m).", "Magnetism: no moments. No lower state came from starting with parallel or opposed spins.", "Band gap (SCAN): none, so it is a metal. The density of states at the Fermi level, averaged over about 0.1 eV, is 0.61 per eV per atom."]}, "run_times": {"this_calculation": ["VASP, SCAN single point, 8 runs (6 atoms): from 1.8 min (6×6×6 k-mesh, light settings) to 3.8 min (6×6×6 k-mesh, spin-polarised, light settings) on 4 vCPUs (AMD EPYC), summing to 22 min.", "VASP, SCAN single point (12 atoms, 108 k-points, spin-polarised, light settings): 4.8 min on 16 vCPUs (Intel Xeon).", "The learned potential PET-OMat, finite-difference Hessian to precondition DFT's relaxation (6 atoms): 12 s on 4 vCPUs (AMD EPYC).", "VASP, SCAN relaxation (6 atoms, 6×6×6 k-mesh, 3 steps): 3.3 min on 4 vCPUs (AMD EPYC).", "VASP, SCAN single point with band energies (6 atoms, 8×8×8 k-mesh, bands at 51 k-points): 5.7 min on 4 vCPUs (AMD EPYC).", "Together these used 3.4 vCPU-hours."]}}